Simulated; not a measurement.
{"formula": "Ni9IrGa2", "space_group": "P4/mmm", "property": "optical response and colour of a metal", "method": {"name": "r²SCAN", "program": "dft", "known_error": "In our tests on 21 metals, its reflectance near 633 nm missed the measured one by 4 percentage points in the median, but by 19 to 28 in copper, TiN and AuAl₂, and in an earlier test by 38 in VN."}, "notes": ["The spectrum is that of independent particles, without local fields or spin–orbit coupling. The free electrons' damping isn't calculated, but taken as 0.1 eV. The transitions between bands are smeared by 0.1 eV, and their lifetimes, which would smooth peaks and dips, are left out.", "A reflectance is a flat surface's at normal incidence, and the colour is that of its mirror reflection in daylight. They and ε are means over polarisations. The film is free-standing and has that mean ε, and the sunlight is AM1.5G. The sphere is far smaller than the wavelength, and a value for a range is a mean over photon energy.", "These are the figures of the magnetic order that is given, and can change much with that order. The plasma energy and colour can be far off if the moments are false.", "The lowest plasmon is taken as the first energy at which ε₁ rises through zero with an ε₂ under 2, or under 5 if that zero is sharp. The strongest peak of energy loss can lie far higher. Over 8 eV ε₁ often grazes zero, so the plasmon can be many eV wide, and another zero could have counted. Its energy hasn't been tested against measurement.", "The remaining notes are on the crystal's structure and ground state.", "The magnetic orders were compared without spin–orbit coupling, which is strong on Ir, and can change which is lowest.", "r²SCAN can give a metal moments that are too large, or that the real one lacks, and can choose the wrong order."], "structure": {"cell": {"a": 3.568, "c": 10.627}, "sites": [["Ni", "1a", 0, 0, 0], ["Ni", "2e", 0, 0.5, 0.5], ["Ni", "2g", 0, 0, 0.3343], ["Ni", "4i", 0, 0.5, 0.1687], ["Ir", "1c", 0.5, 0.5, 0], ["Ga", "2h", 0.5, 0.5, 0.3367]], "relaxed_in": "r²SCAN", "starting_structure": "a calculated one from the Alexandria database"}, "values": {"unscreened_plasma_energy_of_free_electrons_eV": 4.46, "least_unscreened_plasma_energy_over_polarisations_eV": 4.1, "polarisation_of_plasmon_and_onset": "across c", "lowest_plasmon_eV": 16.35, "interband_onset_eV": null, "reflectance_percent": {"450 nm": 63, "550 nm": 67, "633 nm": 68, "650 nm": 68}, "permittivity_at_633_nm": {"ε1": -13, "ε2": 26}, "interband_ε2": {"0.5 eV": 71, "0.75 eV": 63, "1 eV": 60, "1.25 eV": 51, "1.5 eV": 41, "2 eV": 25, "3 eV": 11, "5 eV": 6.0}, "plasmonic_quality_−ε1/ε2_at_633_nm": 0.49, "colour_CIELAB": {"L*": 86, "a*": 0, "b*": 3, "C*": 3}, "sunlight_absorbed_by_an_opaque_piece_percent": 31, "daylight_through_a_10_nm_film_percent": 19, "width_of_hyperbolic_range_eV": 0.0, "absorption_of_a_small_sphere_in_water_um2_per_um3": {"400 to 700 nm": 14, "700 to 1350 nm": 3.0}, "mean_interband_ε2_from_800_to_2500_nm": 57}, "ground_state": {"method": "r²SCAN", "program": "dft", "energy_above_hull_meV_per_atom": 17, "magnetic_order": "ferromagnetic"}, "notes_on_the_results": {"notes": ["The free electrons' plasma energy is 4.46 eV (4.6 across c and 4.1 along c). The plasmon is given for light polarised across c, where the crystal conducts best. That polarisation's ε₁ first rises through zero at 5.58 eV, but with an ε₂ of 6.5 that is too damped to count as a plasmon. The lowest zero that is sharp, or has little loss, is the plasmon at 16.35 eV.", "For light polarised across c, the ε₂ of the transitions between bands is already over 1 at 0.3 eV, the lowest energy that is looked at, so no onset is given. A clear window, in which it stays under 1 just above the plasmon, is looked for only where the plasmon lies under 5 eV.", "The absorption of a small sphere of it in water has no strong, clear peak between 0.5 and 5 eV, but rises to 74 μm² per μm³ by 5 eV. The sphere's plasmon needs ε₁ near −3.5 and a small ε₂.", "From 0.83 eV to 1.09 eV, ε₁ is negative for one polarisation and positive for another, and that is the widest of several such stretches. But to count as hyperbolic it has to be larger in size than ε₂ in both, and no such range is 0.05 eV wide. Within that stretch it comes nearest at 0.96 eV, where ε is −9.6 + 61i across c and 8.0 + 61i along c."]}, "run_times": {"this_property": ["r²SCAN single point with independent-particle optics (12 atoms, 784 k-points, 196-point k-mesh for the optics, 203 bands, k·p interpolation between the k-points, spin-polarised): 62 s on 16 vCPUs (AMD EPYC)."]}}